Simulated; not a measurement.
{"formula": "YZn6Ga2", "space_group": "P4/mmm", "property": "orbital make-up of the electronic states", "method": {"name": "r²SCAN, with Löwdin's projections of the states", "program": "our DFT code", "known_error": "In our tests on 61 crystals, our DFT code and VASP agreed within 0.05 eV on a centre and 1 point on a share nine times in ten, but another choice of orbitals often changes a share by 10 to 60% of itself, and typically moves a centre by 0.1 eV, or by 0.3 for an early metal's d and 0.7 for a metal's p."}, "notes": ["Our DFT code projects the states on free atoms' orbitals, made orthogonal by Löwdin's method, and our own script averages over energy, so counts and shares are approximate.", "A shell's centre is the mean energy of the middle 80% of its filled states, over all its element's atoms, and its marks are the means around their 10% and 90% points. Its count includes its share of the bonds, so a formally empty shell has one too.", "In our tests against measurement (in arXiv:1505.05245 and arXiv:2007.11150), r²SCAN put the d states of Zn and Cd 1.6 to 3.2 eV too high.", "Energies are from the Fermi level, and states are counted down to −17 eV. A shell may have gaps between its marks, so its centre is a mean and needn't be a level. Weight in a distant band can pull a mark far out, and the centre too.", "Densities of states are of both spins, and are converged to about 5%, except beside narrow peaks and in dips. Those at the Fermi level are averaged over about 0.1 eV, so beside a steep edge they take in its tail.", "The d shell of Y is wide enough to take in part of the neighbours' states, so its weight in the filled states and at the Fermi level can be too high."], "caution": "Some of these results are doubtful; see the notes after them.", "structure": {"cell": {"a": 4.023, "c": 9.059}, "sites": [["Y", "1a", 0, 0, 0], ["Zn", "1b", 0, 0, 0.5], ["Zn", "1d", 0.5, 0.5, 0.5], ["Zn", "4i", 0, 0.5, 0.3019], ["Ga", "2h", 0.5, 0.5, 0.1349]], "relaxed_in": "r²SCAN", "starting_structure": "a calculated one from the Alexandria database"}, "values": {"filled_shells": {"Y 4d": {"electrons_per_atom": 2.3, "centre_eV": -2.61, "lower_mark_eV": -7.4, "upper_mark_eV": -0.5}, "Zn 3d": {"electrons_per_atom": 10.0, "centre_eV": -7.98, "lower_mark_eV": -8.6, "upper_mark_eV": -7.5}, "Ga 4s": {"electrons_per_atom": 1.3, "centre_eV": -7.29, "lower_mark_eV": -10.0, "upper_mark_eV": -2.2}, "Ga 4p": {"electrons_per_atom": 3.0, "centre_eV": -3.47, "lower_mark_eV": -7.9, "upper_mark_eV": -0.9}}, "states_at_the_fermi_level_per_eV_per_atom": 0.21, "mean_states_per_eV_per_atom_in_ranges_from_the_fermi_level": {"−1.5 to 0 eV": 0.29, "−0.3 to 0 eV": 0.23, "0 to 0.3 eV": 0.21, "0 to 1.5 eV": 0.32}, "shares_at_the_fermi_level_percent": {"Y 4d": 25, "Ga 4p": 20, "Ga 4s": 7, "Zn 3d": 2, "the rest": 46}, "states_at_the_fermi_level_per_eV_per_atom_of_its_element": {"Y 4d": 0.47, "Zn 3d": 0.007, "Ga 4s": 0.069, "Ga 4p": 0.19}}, "ground_state": {"method": "r²SCAN", "program": "our DFT code", "energy_above_hull_meV_per_atom": 48, "magnetic_order": "none"}, "notes_on_the_results": {"notes": ["Within 1.5 eV of the Fermi level the density of states, per eV and atom and averaged over about 0.1 eV, is highest (0.49) at +1.25 eV. Within 1.5 eV of the Fermi level it is lowest (0.21) at the Fermi level.", "The rest of the states lies in shells that aren't named, such as most elements' outer s, or in no orbital, as between the atoms. At the Fermi level it is so large that the named shells are a poor description. Most metals' empty p shells aren't projected on, so their neighbours' counts and shares take in part of that weight."]}, "run_times": {"this_property": ["Our DFT code, r²SCAN single point with density of states (9 atoms, 324 k-points, 2,048-point k-mesh for the density of states): 18 s on 16 vCPUs (AMD EPYC)."]}}